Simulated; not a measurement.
{"formula": "Al2TiO5", "space_group": "Cmcm", "property": "refractive index and optical absorption", "method": {"name": "r²SCAN by independent particles, moved to HSE06's gap, without excitons, local fields, phonons or spin–orbit coupling", "program": "dft", "known_error": "In our tests on 54 crystals with direct gaps over 1.2 eV, it missed the refractive index measured below the gap by 3% on average, while Abbe numbers were about a quarter too high, and absorption near the edge was often only half the measured."}, "notes": ["The onsets share the error of HSE06's gap. In our tests on 35 oxides of early transition metals to which it gave over 4 eV, HSE06's gap was always wider than the measured one, mostly an edge of absorption, by 1.0 eV on average.", "Coordinates of k are in the reciprocal axes of the conventional cell.", "The remaining notes are on the crystal's structure and ground state.", "In a wide-gap oxide of Ti, V, Nb, Ta, Mo or W, the gap in r²SCAN is typically 0 to 15% below the measured edge of absorption, by our tests."], "structure": {"cell": {"a": 3.592, "b": 9.346, "c": 9.67}, "sites": [["Al", "8f", 0, 0.1405, 0.0557], ["Ti", "4c", 0, 0.8159, 0.25], ["O", "4c", 0, 0.2359, 0.25], ["O", "8f", 0, 0.0445, 0.617], ["O", "8f", 0, 0.3125, 0.5665]], "relaxed_in": "r²SCAN", "starting_structure": "a calculated one from the Materials Project"}, "values": {"refractive_index_at_long_wavelengths": 1.91, "electronic_permittivity": 3.66, "refractive_index_at_589_nm": 1.95, "refractive_index_at_589_nm_by_polarisation": {"along a": 1.89, "along b": 1.96, "along c": 2.0}, "birefringence_at_long_wavelengths": 0.102, "birefringence_at_589_nm": 0.11, "abbe_number": 34, "onset_of_direct_absorption_at_1_per_μm_eV": 5.1, "onset_above_band_gap_eV": 0.34, "onset_of_direct_absorption_at_10_per_μm_eV": 5.47, "direct_absorption_at_589_nm_per_μm": 0, "efficiency_of_an_ideal_solar_cell_0.5_μm_thick_by_direct_absorption_percent": 0.0}, "measured": ["Measured: refractive index 2.025 (at 589 nm, least principal value).", "Measured: refractive index 1.98 (orthorhombic, at 589 nm, least principal value).", "Measured: refractive index 2.06 (at 589 nm, greatest principal value).", "Measured: refractive index 2.04 (orthorhombic, at 589 nm, greatest principal value)."], "ground_state": {"method": "r²SCAN", "program": "dft", "energy_above_hull_meV_per_atom": 22, "magnetic_order": "none"}, "notes_on_the_results": {"notes": ["Every transition is moved up by 1.29 eV, which makes the least direct gap 5.01 eV, as in HSE06. The band gap in HSE06 is 4.75 eV, and without phonons nothing is absorbed between the two.", "The transition across r²SCAN's least direct gap, at a point near k = (0, 0.11, 0), is weak: its Kane energy 2|p|²/m is 0.10 eV, as a mean over polarisations (0.29 along a, 0.00 along b and 0.00 along c). The first transition at that point whose mean Kane energy is 1 eV or more lies 2.77 eV higher.", "Some polarisation reaches 1 per μm at 5.03 eV, and at 5.31 eV all of them do, a spread of 0.27 eV. By axis, it is first reached at 5.03 eV along a, 5.19 eV along b and 5.31 eV along c.", "Up to 12 eV, the mean ε₂, smoothed, has peaks of 5.2 at 6.0 eV and 5.2 at 8.6 eV."]}, "run_times": {"this_property": ["HSE06 single point with band energies (16 atoms, 48 k-points, bands at 3 k-points): 51 s on 16 vCPUs (AMD EPYC).", "r²SCAN single point with independent-particle optics, 2 runs (16 atoms, 108 k-points): 14 s (1 k-point for the optics, 35 empty bands) and 3.1 min (50 empty bands) on 4 vCPUs.", "Together these used 27 vCPU-minutes."]}}